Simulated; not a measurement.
{"series": "Ions by the loss of X from TiF3X, in the gas", "what_changes": "the ligand X", "about": "These values are gathered from the members' own records, and the series may have further members that aren't given here. A pair of members is compared in the methods that have both. The methods disagree on it if two put it in opposite orders, each by more than any stated margin, and it's otherwise too close to tell if one is within that margin. Signs are counted likewise. A percentage is null where the mean size is within the margin. Agreement between methods doesn't show that they're right.", "quantities": [{"quantity": "the threshold at 0 K of dissociative attachment, with the electron on what is lost, in eV", "methods_and_checks": ["A threshold is the least energy that an electron has to bring for the parts at rest, with no barrier or resonance calculated, and a negative one means that the step gives out energy. Single points in PySCF, in a triple-zeta basis with diffuse functions (quadruple zeta for CCSD(T)), on ωB97X-D3(BJ) structures, with a shared spin–orbit shift and, unless the value is vertical, zero-point energy. A member may never have been made. Each ion has the lowest form that any start reached. Other isomers weren't searched for, and may lie lower. Thresholds of attachment aren't checked against measurements."], "members": [{"member": "e⁻ + TiCpF3 → TiF3 + Cp⁻ (X = Cp)", "ωB97M-V": 1.2, "PBE0-D3(BJ)": 1.32, "r²SCAN-D4": 1.58, "B2GP-PLYP-D3(BJ)": 1.44}, {"member": "e⁻ + Ti(MeCp)F3 → TiF3 + MeCp⁻ (X = MeCp, methylcyclopentadienyl)", "ωB97M-V": 1.4, "PBE0-D3(BJ)": 1.51, "r²SCAN-D4": 1.76, "B2GP-PLYP-D3(BJ)": 1.65}, {"member": "e⁻ + TiHF3 → TiF3 + H⁻ (X = H)", "ωB97M-V": 1.55, "PBE0-D3(BJ)": 1.68, "r²SCAN-D4": 1.84, "B2GP-PLYP-D3(BJ)": 1.8, "CCSD(T)": 1.69}, {"member": "e⁻ + TiMeF3 → TiF3 + CH3⁻ (X = Me)", "ωB97M-V": 2.33, "PBE0-D3(BJ)": 2.48, "r²SCAN-D4": 2.66, "B2GP-PLYP-D3(BJ)": 2.48, "CCSD(T)": 2.46}, {"member": "e⁻ + TiF4 → TiF3 + F⁻ (X = F)", "ωB97M-V": 2.24, "PBE0-D3(BJ)": 2.37, "r²SCAN-D4": 2.73, "B2GP-PLYP-D3(BJ)": 2.35, "CCSD(T)": 2.42}, {"member": "e⁻ + TiF3Cl → TiF3 + Cl⁻ (X = Cl)", "ωB97M-V": 0.31, "PBE0-D3(BJ)": 0.49, "r²SCAN-D4": 0.81, "B2GP-PLYP-D3(BJ)": 0.55, "CCSD(T)": 0.55}, {"member": "e⁻ + TiF3(NH2) → TiF3 + NH2⁻ (X = NH2, amido)", "ωB97M-V": 2.75, "PBE0-D3(BJ)": 2.91, "r²SCAN-D4": 3.13, "B2GP-PLYP-D3(BJ)": 2.91, "CCSD(T)": 2.9}, {"member": "e⁻ + TiF3(NMe2) → TiF3 + NMe2⁻ (X = NMe2, dimethylamido)", "ωB97M-V": 2.55, "PBE0-D3(BJ)": 2.68, "r²SCAN-D4": 2.87, "B2GP-PLYP-D3(BJ)": 2.84, "CCSD(T)": 2.87}, {"member": "e⁻ + TiF3(OH) → TiF3 + OH⁻ (X = OH, hydroxo)", "ωB97M-V": 2.72, "PBE0-D3(BJ)": 2.88, "r²SCAN-D4": 3.15, "B2GP-PLYP-D3(BJ)": 2.86, "CCSD(T)": 2.88}], "agreement": {"margin": 0.05, "all methods": {"on_each_member's_sign": {"agree": 9, "disagree": 0}, "on_each_pair's_order": {"agree": 32, "disagree": 1, "too_close_to_tell": 3}}, "PBE0-D3(BJ) against ωB97M-V": {"on_each_member's_sign": {"agree": 9, "disagree": 0}, "on_each_pair's_order": {"agree": 35, "disagree": 0, "too_close_to_tell": 1}, "mean_difference": 0.141, "mean_absolute_difference_as_percent_of_the_mean_size": 7.4, "mean_absolute_difference_in_changes_between_members_as_percent_of_their_mean_size": 2.8}, "r²SCAN-D4 against ωB97M-V": {"on_each_member's_sign": {"agree": 9, "disagree": 0}, "on_each_pair's_order": {"agree": 34, "disagree": 1, "too_close_to_tell": 1}, "mean_difference": 0.387, "mean_absolute_difference_as_percent_of_the_mean_size": 20.4, "mean_absolute_difference_in_changes_between_members_as_percent_of_their_mean_size": 9.0}, "B2GP-PLYP-D3(BJ) against ωB97M-V": {"on_each_member's_sign": {"agree": 9, "disagree": 0}, "on_each_pair's_order": {"agree": 34, "disagree": 0, "too_close_to_tell": 2}, "mean_difference": 0.203, "mean_absolute_difference_as_percent_of_the_mean_size": 10.7, "mean_absolute_difference_in_changes_between_members_as_percent_of_their_mean_size": 7.6}, "CCSD(T) against ωB97M-V": {"on_each_member's_sign": {"agree": 7, "disagree": 0}, "on_each_pair's_order": {"agree": 17, "disagree": 0, "too_close_to_tell": 4}, "mean_difference": 0.189, "mean_absolute_difference_as_percent_of_the_mean_size": 9.1, "mean_absolute_difference_in_changes_between_members_as_percent_of_their_mean_size": 8.0}}}, {"quantity": "the threshold at 0 K of dissociative ionisation, in eV", "methods_and_checks": ["A threshold is the least energy that an electron has to bring for the parts at rest, with no barrier or resonance calculated, and a negative one means that the step gives out energy. Single points in PySCF, in a triple-zeta basis with diffuse functions (quadruple zeta for CCSD(T)), on ωB97X-D3(BJ) structures, with a shared spin–orbit shift and, unless the value is vertical, zero-point energy. A member may never have been made. Each ion has the lowest form that any start reached. Other isomers weren't searched for, and may lie lower. The check that follows covers only the members that are marked as within it. On 16 measured thresholds of dissociative ionisation (of halomethanes, three hydrides and three carbonyls), ωB97M-V is off by a mean of 0.25 eV (2.1%), which passes the limit of 3% that was set beforehand, as do its trends."], "members": [{"member": "e⁻ + TiCpF3 → TiF3⁺ + Cp + 2 e⁻ (X = Cp)", "ωB97M-V": 12.45, "PBE0-D3(BJ)": 12.42, "r²SCAN-D4": 12.32, "B2GP-PLYP-D3(BJ)": 12.63}, {"member": "e⁻ + Ti(MeCp)F3 → TiF3⁺ + MeCp + 2 e⁻ (X = MeCp, methylcyclopentadienyl)", "ωB97M-V": 12.47, "PBE0-D3(BJ)": 12.42, "r²SCAN-D4": 12.31, "B2GP-PLYP-D3(BJ)": 12.66}, {"member": "e⁻ + TiHF3 → TiF3⁺ + H + 2 e⁻ (X = H)", "ωB97M-V": 11.78, "PBE0-D3(BJ)": 11.63, "r²SCAN-D4": 11.57, "B2GP-PLYP-D3(BJ)": 11.66, "CCSD(T)": 11.82}, {"member": "e⁻ + TiMeF3 → TiF3⁺ + CH3 + 2 e⁻ (X = Me)", "ωB97M-V": 11.85, "PBE0-D3(BJ)": 11.77, "r²SCAN-D4": 11.58, "B2GP-PLYP-D3(BJ)": 11.78, "CCSD(T)": 11.91}, {"member": "e⁻ + TiF4 → TiF3⁺ + F + 2 e⁻ (X = F)", "ωB97M-V": 15.04, "PBE0-D3(BJ)": 14.96, "r²SCAN-D4": 15.06, "B2GP-PLYP-D3(BJ)": 15.06, "CCSD(T)": 15.17}, {"member": "e⁻ + TiF3Cl → TiF3⁺ + Cl + 2 e⁻ (X = Cl)", "ωB97M-V": 13.37, "PBE0-D3(BJ)": 13.38, "r²SCAN-D4": 13.43, "B2GP-PLYP-D3(BJ)": 13.42, "CCSD(T)": 13.47}, {"member": "e⁻ + TiF3(NH2) → TiF3⁺ + NH2 + 2 e⁻ (X = NH2, amido)", "ωB97M-V": 12.88, "PBE0-D3(BJ)": 12.82, "r²SCAN-D4": 12.71, "B2GP-PLYP-D3(BJ)": 12.91, "CCSD(T)": 13.02}, {"member": "e⁻ + TiF3(NMe2) → TiF3⁺ + NMe2 + 2 e⁻ (X = NMe2, dimethylamido)", "ωB97M-V": 12.48, "PBE0-D3(BJ)": 12.44, "r²SCAN-D4": 12.32, "B2GP-PLYP-D3(BJ)": 12.66, "CCSD(T)": 12.79}, {"member": "e⁻ + TiF3(OH) → TiF3⁺ + OH + 2 e⁻ (X = OH, hydroxo)", "ωB97M-V": 13.9, "PBE0-D3(BJ)": 13.82, "r²SCAN-D4": 13.81, "B2GP-PLYP-D3(BJ)": 13.95, "CCSD(T)": 14.06}], "agreement": {"margin": 0.05, "all methods": {"on_each_member's_sign": {"agree": 9, "disagree": 0}, "on_each_pair's_order": {"agree": 32, "disagree": 0, "too_close_to_tell": 4}}, "PBE0-D3(BJ) against ωB97M-V": {"on_each_member's_sign": {"agree": 9, "disagree": 0}, "on_each_pair's_order": {"agree": 33, "disagree": 0, "too_close_to_tell": 3}, "mean_difference": -0.0622, "mean_absolute_difference_as_percent_of_the_mean_size": 0.5, "mean_absolute_difference_in_changes_between_members_as_percent_of_their_mean_size": 4.2}, "r²SCAN-D4 against ωB97M-V": {"on_each_member's_sign": {"agree": 9, "disagree": 0}, "on_each_pair's_order": {"agree": 32, "disagree": 0, "too_close_to_tell": 4}, "mean_difference": -0.123, "mean_absolute_difference_as_percent_of_the_mean_size": 1.1, "mean_absolute_difference_in_changes_between_members_as_percent_of_their_mean_size": 10.3}, "B2GP-PLYP-D3(BJ) against ωB97M-V": {"on_each_member's_sign": {"agree": 9, "disagree": 0}, "on_each_pair's_order": {"agree": 33, "disagree": 0, "too_close_to_tell": 3}, "mean_difference": 0.0567, "mean_absolute_difference_as_percent_of_the_mean_size": 0.8, "mean_absolute_difference_in_changes_between_members_as_percent_of_their_mean_size": 10.9}, "CCSD(T) against ωB97M-V": {"on_each_member's_sign": {"agree": 7, "disagree": 0}, "on_each_pair's_order": {"agree": 21, "disagree": 0}, "mean_difference": 0.134, "mean_absolute_difference_as_percent_of_the_mean_size": 1.0, "mean_absolute_difference_in_changes_between_members_as_percent_of_their_mean_size": 7.1}}}, {"quantity": "the threshold at 0 K of dissociative attachment, with the electron on what remains, in eV", "methods_and_checks": ["A threshold is the least energy that an electron has to bring for the parts at rest, with no barrier or resonance calculated, and a negative one means that the step gives out energy. Single points in PySCF, in a triple-zeta basis with diffuse functions (quadruple zeta for CCSD(T)), on ωB97X-D3(BJ) structures, with a shared spin–orbit shift and, unless the value is vertical, zero-point energy. A member may never have been made. Each ion has the lowest form that any start reached. Other isomers weren't searched for, and may lie lower. Thresholds of attachment aren't checked against measurements."], "members": [{"member": "e⁻ + TiCpF3 → TiF3⁻ + Cp (X = Cp)", "ωB97M-V": 1.92, "PBE0-D3(BJ)": 2.17, "r²SCAN-D4": 2.41, "B2GP-PLYP-D3(BJ)": 2.36}, {"member": "e⁻ + Ti(MeCp)F3 → TiF3⁻ + MeCp (X = MeCp, methylcyclopentadienyl)", "ωB97M-V": 1.94, "PBE0-D3(BJ)": 2.17, "r²SCAN-D4": 2.4, "B2GP-PLYP-D3(BJ)": 2.39}, {"member": "e⁻ + TiHF3 → TiF3⁻ + H (X = H)", "note": "In the reference determinant of CCSD(T), TiF3⁻ is a mixture of spins (⟨S²⟩ is 0.57, against 0.00 for a pure singlet), which makes CCSD(T) less sure.", "ωB97M-V": 1.25, "PBE0-D3(BJ)": 1.37, "r²SCAN-D4": 1.66, "B2GP-PLYP-D3(BJ)": 1.39, "CCSD(T)": 1.43}, {"member": "e⁻ + TiMeF3 → TiF3⁻ + CH3 (X = Me)", "note": "In the reference determinant of CCSD(T), TiF3⁻ is a mixture of spins (⟨S²⟩ is 0.57, against 0.00 for a pure singlet), which makes CCSD(T) less sure.", "ωB97M-V": 1.31, "PBE0-D3(BJ)": 1.51, "r²SCAN-D4": 1.67, "B2GP-PLYP-D3(BJ)": 1.51, "CCSD(T)": 1.53}, {"member": "e⁻ + TiF4 → TiF3⁻ + F (X = F)", "note": "In the reference determinant of CCSD(T), TiF3⁻ is a mixture of spins (⟨S²⟩ is 0.57, against 0.00 for a pure singlet), which makes CCSD(T) less sure.", "ωB97M-V": 4.51, "PBE0-D3(BJ)": 4.7, "r²SCAN-D4": 5.16, "B2GP-PLYP-D3(BJ)": 4.79, "CCSD(T)": 4.78}, {"member": "e⁻ + TiF3Cl → TiF3⁻ + Cl (X = Cl)", "note": "In the reference determinant of CCSD(T), TiF3⁻ is a mixture of spins (⟨S²⟩ is 0.57, against 0.00 for a pure singlet), which makes CCSD(T) less sure.", "ωB97M-V": 2.83, "PBE0-D3(BJ)": 3.12, "r²SCAN-D4": 3.52, "B2GP-PLYP-D3(BJ)": 3.14, "CCSD(T)": 3.09}, {"member": "e⁻ + TiF3(NH2) → TiF3⁻ + NH2 (X = NH2, amido)", "note": "In the reference determinant of CCSD(T), TiF3⁻ is a mixture of spins (⟨S²⟩ is 0.57, against 0.00 for a pure singlet), which makes CCSD(T) less sure.", "ωB97M-V": 2.35, "PBE0-D3(BJ)": 2.56, "r²SCAN-D4": 2.8, "B2GP-PLYP-D3(BJ)": 2.64, "CCSD(T)": 2.64}, {"member": "e⁻ + TiF3(NMe2) → TiF3⁻ + NMe2 (X = NMe2, dimethylamido)", "note": "ωB97M-V is 0.45 eV from CCSD(T) for this value, so the main value is unsure. In the reference determinant of CCSD(T), TiF3⁻ is a mixture of spins (⟨S²⟩ is 0.57, against 0.00 for a pure singlet), which makes CCSD(T) less sure.", "ωB97M-V": 1.95, "PBE0-D3(BJ)": 2.19, "r²SCAN-D4": 2.42, "B2GP-PLYP-D3(BJ)": 2.38, "CCSD(T)": 2.4}, {"member": "e⁻ + TiF3(OH) → TiF3⁻ + OH (X = OH, hydroxo)", "note": "In the reference determinant of CCSD(T), TiF3⁻ is a mixture of spins (⟨S²⟩ is 0.57, against 0.00 for a pure singlet), which makes CCSD(T) less sure.", "ωB97M-V": 3.36, "PBE0-D3(BJ)": 3.56, "r²SCAN-D4": 3.91, "B2GP-PLYP-D3(BJ)": 3.68, "CCSD(T)": 3.68}], "agreement": {"margin": 0.05, "all methods": {"on_each_member's_sign": {"agree": 9, "disagree": 0}, "on_each_pair's_order": {"agree": 32, "disagree": 0, "too_close_to_tell": 4}}, "PBE0-D3(BJ) against ωB97M-V": {"on_each_member's_sign": {"agree": 9, "disagree": 0}, "on_each_pair's_order": {"agree": 33, "disagree": 0, "too_close_to_tell": 3}, "mean_difference": 0.214, "mean_absolute_difference_as_percent_of_the_mean_size": 9.0, "mean_absolute_difference_in_changes_between_members_as_percent_of_their_mean_size": 4.5}, "r²SCAN-D4 against ωB97M-V": {"on_each_member's_sign": {"agree": 9, "disagree": 0}, "on_each_pair's_order": {"agree": 32, "disagree": 0, "too_close_to_tell": 4}, "mean_difference": 0.503, "mean_absolute_difference_as_percent_of_the_mean_size": 21.1, "mean_absolute_difference_in_changes_between_members_as_percent_of_their_mean_size": 10.6}, "B2GP-PLYP-D3(BJ) against ωB97M-V": {"on_each_member's_sign": {"agree": 9, "disagree": 0}, "on_each_pair's_order": {"agree": 33, "disagree": 0, "too_close_to_tell": 3}, "mean_difference": 0.318, "mean_absolute_difference_as_percent_of_the_mean_size": 13.4, "mean_absolute_difference_in_changes_between_members_as_percent_of_their_mean_size": 10.7}, "CCSD(T) against ωB97M-V": {"on_each_member's_sign": {"agree": 7, "disagree": 0}, "on_each_pair's_order": {"agree": 21, "disagree": 0}, "mean_difference": 0.284, "mean_absolute_difference_as_percent_of_the_mean_size": 11.3, "mean_absolute_difference_in_changes_between_members_as_percent_of_their_mean_size": 7.0}}}]}